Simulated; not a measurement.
{"formula": "Nb3Te4", "space_group": "P6_3/m", "property": "phonon-limited electrical resistivity", "method": {"name": "Harmonic phonons and their coupling to the electrons by linear response in r²SCAN, without spin–orbit coupling, and then the Boltzmann equation, whose result our own script scales to the converged plasma energy", "program": "dft", "known_error": "In our tests it gave 0.35 to 1.6 times the measured resistivities of 37 compounds, and typically 0.85 times."}, "notes": ["The mesh of phonons stands for a supercell 15 Å wide. The electrons' smearing of 0.4 eV, with which the phonons were calculated, can hide a weak charge-density wave. For the sums over the Fermi surface, the phonons and their coupling were interpolated onto a much denser mesh.", "The resistivity that is given without an axis is the inverse of the conductivity's mean over directions, the mean free path is a mean too, and the plasma energy a root mean square.", "In our tests on 20 superconductors, λ in r²SCAN was typically 1.5 times the value inferred from experiment."], "caution": "Some of these results are doubtful; see the notes after them.", "structure": {"cell": {"a": 10.734, "c": 3.649}, "sites": [["Nb", "6h", 0.4889, 0.1018, 0.25], ["Te", "2c", "1/3", "2/3", 0.25], ["Te", "6h", 0.337, 0.2723, 0.25]], "relaxed_in": "r²SCAN+rVV10", "starting_structure": "a measured one from the Crystallography Open Database"}, "values": {"resistivity_300K_microohm_cm": 460, "resistivity_by_axis_300K_microohm_cm": {"a": 3300, "c": 170}, "resistivity_rise_300K_percent_per_K": 0.35, "resistivity_77K_microohm_cm": 90, "resistivity_of_8nm_wire_along_best_of_three_axes_300K_microohm_cm": 170, "current_weighted_mean_free_path_300K_nm": 1.3, "drude_lifetime_300K_fs": 3.9, "electronic_thermal_conductivity_by_wiedemann_franz_300K_W_per_m_K": 1.6, "plasma_energy_eV": 1.7, "plasma_energy_by_axis_eV": {"a": 0.46, "c": 2.8}, "root_mean_square_fermi_speed_1e6_m_per_s": 0.22, "states_of_both_spins_at_fermi_level_per_eV_per_atom": 0.57, "electron_phonon_coupling_lambda": 0.75, "transport_electron_phonon_coupling": 1.27, "phonon_energy_below_which_half_of_the_transport_coupling_lies_meV": 8.5, "phonon_energy_below_which_half_of_the_resistivity_at_77K_lies_meV": 7.9}, "ground_state": {"method": "r²SCAN+rVV10", "program": "dft", "energy_above_hull_meV_per_atom": 0, "magnetic_order": "none"}, "notes_on_the_results": {"notes": ["The values aren't for the structure given, but for the one to which it relaxes again in r²SCAN without dispersion forces, where its volume is 1.8% larger.", "The density of states is averaged over much less than 0.1 eV, and a mean over that range differs from it.", "In μΩ cm, the resistivity is 1207 times the transport coupling, λ_tr, over the square of the plasma energy in eV, times 0.98 for how fully 300 K excites the phonons, and times 0.84 for the rest: the current favours the states that scatter least, and the bands change within kT of the Fermi level. The rise with temperature and the value at 77 K are by Ziman's formula, which at 77 K lay 10 to 80% above the full Boltzmann equation in our tests.", "The mean free path is so short that a real crystal's resistivity would begin to saturate, below the value given. The wire is a square one along c, the best of three directions at right angles, whose walls scatter every electron diffusely. Wires in other directions may differ: in our two tests on cubic metals, they gave up to 7% more in NiAl, and about twice as much in ReO₃.", "The mean free path isn't scaled to the converged plasma energy, and its convergence with the mesh for the Fermi surface wasn't checked. With an eighth of the points on the mesh for the Fermi surface, the resistivity comes out within 1%, and changes by up to 4% along single directions, and the wire's differs by 7%. The density of states on the mesh for the Fermi surface is 4% below the converged one, so λ is probably about as much too low. The figure that is given for the states at the Fermi level is the converged one, and not the mesh's. The phonons' own mesh wasn't refined.", "The Fermi level lies on a narrow peak, where the density of states is 39% above its mean over about 0.2 eV either way. The smeared phonons don't feel that peak, and scattering would wash it out, so λ may be too high.", "The remaining notes are on the crystal's structure and ground state.", "Learned potentials relaxed some other structures of this formula and put them higher, and DFT didn't calculate them, so one may still be lower."]}, "run_times": {"this_property": ["r²SCAN single point (14 atoms, 63 k-points): 12 s on 4 vCPUs (AMD EPYC).", "r²SCAN single point (14 atoms, 350 k-points): 12 s on 16 vCPUs (AMD EPYC).", "r²SCAN relaxation (14 atoms, 160 k-points, 7 steps): 17 s on 16 vCPUs (AMD EPYC).", "r²SCAN DFPT electron–phonon coupling with its ground state, Boltzmann resistivity and Eliashberg equations (14 atoms, 128 k-points, 16-point q-mesh, 3,456-point fine k- and q-mesh): 13 h on 60 vCPUs (Intel Xeon).", "Together these used 774 vCPU-hours."]}}